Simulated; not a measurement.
{"property": "adsorption energy", "adsorbate": "CH4", "adsorbate_name": "methane", "adsorbate_formula": "CH4", "surface": "θ-TaN(0001), with a full layer of NH in the places of the next N", "series": ["Adsorption of the hydrides of C, N, O and F on θ-TaN(0001), with a full layer of NH in the places of the next N, changing the element", "Adsorption of the fluoromethanes on θ-TaN(0001), with a full layer of NH in the places of the next N, changing the number of F", "Adsorption of compounds of C on θ-TaN(0001), with a full layer of NH in the places of the next N, changing the ligands", "Adsorption of CH4 on NHx-ended nitrides, changing the nitride"], "definition": "The energy of the slab with one adsorbate, less those of the relaxed clean slab and the free adsorbate, so that a negative one means binding. It has no zero-point, thermal or spin–orbit term.", "method": "Plane-wave PAW DFT, with a dipole correction and Gaussian smearing of 0.2 eV, extrapolated to none. r²SCAN+rVV10 relaxed the slabs at a cutoff of 570 eV with a shifted 2×2 mesh, and their energies are single points with a shifted 3×3 mesh. rev-vdW-DF2 and vdW-DF2 each relaxed the lowest structure and its references again, with no search of its own (so a looser form may be lower in it) and with the slab scaled to its own lattice, at 510 eV (570 for vdW-DF2). The free adsorbate is in a box, at Γ with 0.01 eV of smearing. The DFT code's cutoffs are the middle of a smooth edge, and its single points have its search for lower electronic states. The slab's runs have no spin.", "slab": "The slab was cut from the bulk crystal, with 7 atomic layers, and Ta outermost on both sides. The lowest 3 are held at the bulk's places. Its cell has 48 Ta, 48 N and 12 H, and one adsorbate on one side, which is 1.12 per nm².", "search": "The learned potential PET-MAD with D3 and another learned potential proposed poses from 208 starts and 48 further moves. DFT took a few steps in 10 trials, and went on to relax 4. The search was for the whole molecule, and didn't look for its reactions, whose products may lie much lower. Starts were put in contact, so a barrier may lie between the gas and a structure here.", "known_errors": "This sort of face wasn't checked against measurements. On others r²SCAN+rVV10 mostly bound small adsorbates too strongly, with mean errors of 23% for atoms, radicals and CO on bare metals, 31% for other molecules there and 41% on bare conducting compounds. Against the RPA on its own structures, on Cu, Ru, Mo and TiN, r²SCAN+rVV10 bound molecules more strongly by 0.42 eV on average (44%, in 38 cases), and atoms and radicals by 0.45 eV (12%, in 17). rev-vdW-DF2 did so by 21% and 13%. In 70 random cases, two searches that were at least as thorough as this one differed by over 0.05 eV in five (by up to 1.2 eV, or about 50%), and in a sixth only one of them found a minimum with the molecule whole. So a lower structure is missed in a few per cent or more. In 25 cases, 1.3 to 2 times the area moved the energy by 0.02 eV on average (1%), and 0.19 at most. On ten metallic faces two more held layers moved CO's and O's energies by 0.06 eV on average (2%), and by 0.13 at most.", "notes": ["θ-TaN has the structure of WC, and isn't the usual hexagonal phase, ε. Barrier films are mostly cubic or amorphous. The full, ordered layer is an idealised ending."], "adsorption_energy_eV": {"r²SCAN+rVV10": -0.15, "rev-vdW-DF2": -0.13, "vdW-DF2": -0.15}, "agreement": "The 3 functionals agree on the sign. They span 0.02 eV, or 13% of r²SCAN+rVV10's value.", "in_r²SCAN+rVV10": {"geometry": {"about": "A bond here is a distance within 0.4 Å of the sum of two covalent radii, or 0.3 Å with H.", "binding": "No atom of it is within bonding distance of the surface, and it has no ordinary hydrogen bond.", "pair_that_comes_nearest_to_a_bond_ang": {"adsorbate C to surface H": 2.83}, "height_of_its_lowest_C_over_the_outermost_N_ang": 3.27, "its_most_changed_bonds_free_and_adsorbed_ang": {"C–H": [[1.087, 1.089], [1.087, 1.088], [1.088, 1.089], [1.088, 1.089]]}, "largest_move_in_the_slab_but_for_H_ang": {"N": 0.0}, "shortest_distance_to_its_periodic_images_ang": 8.66}, "parts_of_the_energy_eV": {"straining_the_slab": 0.0, "straining_the_adsorbate": 0.0, "joining_the_two_in_those_shapes": -0.15}, "rVV10's_term_within_the_whole_eV": -0.11, "bader_charges_e": {"net_on_the_adsorbate's_atoms": 0.0}, "dipole_of_the_free_adsorbate_debye": 0.0, "work_function_clean_and_covered_eV": [2.97, 2.95], "vibrations": {"about": "Harmonic and unscaled. The slab is fixed. Modes against the surface are rough, and those under 100 cm⁻¹ aren't listed.", "free_per_cm": [3151, 3149, 3149, 3031, 1561, 1561, 1326, 1325, 1325], "adsorbed_per_cm": [3143, 3132, 3132, 3016, 1554, 1553, 1323, 1323, 1317, 149, 121, 118], "change_of_zero_point_energy_on_adsorption_eV": 0.03}, "structure": {"about": "In Å, from the slab's nearest atom, with z along the outward normal.", "cell_ang": [[10.15, 0.0, 0.0], [-5.075, 8.79, 0.0], [0.0, 0.0, 28.0]], "adsorbate": ["C 0.85 -1.47 2.26", "H 0.84 -1.46 3.35", "H 1.36 -2.36 1.91", "H 1.36 -0.58 1.89", "H -0.18 -1.47 1.89"], "nearest_atoms_of_the_slab": ["H 0.00 0.00 0.00", "H 2.55 -1.47 0.00", "H 0.00 -2.94 0.00", "H 2.54 1.46 0.00", "H -2.54 -1.47 0.00", "H 2.54 -4.41 0.00", "N 0.00 -0.01 -1.01", "N 2.54 -1.48 -1.01", "N 0.00 -2.95 -1.01", "N 2.54 1.45 -1.01", "N -2.54 -1.48 -1.01", "N 2.54 -4.41 -1.01"]}}, "as_the_other_functionals_relaxed_it": {"rev-vdW-DF2": {"lattice_longer_by_percent": 0.3, "distance_from_its_C_to_H_ang": 2.89}, "vdW-DF2": {"lattice_longer_by_percent": 2.7, "distance_from_its_C_to_H_ang": 2.93}}, "orbital_levels_from_the_vacuum_eV": {"about": "An empty level within 1.2 eV of the vacuum is left out.", "r²SCAN+rVV10": {"free_adsorbate": {"highest_filled": -9.78}}}, "runs_below": "They are those on the slab with its adsorbate, and any that ran out of memory. The references' had like inputs, and are left out with their warnings. The first steps were stopped after six on purpose, which the DFT code can call a failure.", "run_times": ["relaxations with a learned potential, and not DFT (113 atoms): 11 s on one shared H100.", "search for poses with the learned potential PET-MAD-S 1.6.0 and D3 (113 atoms): 1,123 s on 16 vCPUs (AMD EPYC).", "r²SCAN+rVV10 first steps from several poses in the DFT code, 3 runs (113 atoms): 663 to 1,503 s each on 8 vCPUs (AMD EPYC, Intel Xeon).", "r²SCAN+rVV10 relaxation, 3 runs (113 atoms): 103 to 521 s each on 8 vCPUs (AMD EPYC, Intel Xeon).", "r²SCAN+rVV10 forces at displaced structures, for vibrations, in the DFT code (113 atoms): 3,703 s on 8 vCPUs (AMD EPYC).", "run in the DFT code that needed more memory, 2 runs: 1,082 to 1,123 s each on 8 vCPUs (AMD EPYC).", "r²SCAN+rVV10 single point (113 atoms): 505 s on 16 vCPUs (AMD EPYC).", "r²SCAN+rVV10 single point, 2 runs (113 atoms): 850 to 990 s each on 8 vCPUs (AMD EPYC).", "rev-vdW-DF2 relaxation (113 atoms): 203 s on 8 vCPUs (AMD EPYC).", "rev-vdW-DF2 single point (113 atoms): 211 s on 8 vCPUs (AMD EPYC).", "vdW-DF2 relaxation (113 atoms): 434 s on 8 vCPUs (AMD EPYC).", "vdW-DF2 single point (113 atoms): 311 s on 8 vCPUs (AMD EPYC)."]}